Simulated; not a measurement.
{"formula": "K2Sn2S5", "space_group": "C2/c", "property": "relaxed structure and ground state", "method": {"name": "PBEsol", "program": "dft", "in_general": "The crystal is relaxed with density functional theory in a plane-wave PAW code, using PBEsol, a GGA functional, with spin. DFT starts from a learned potential's guess (PET-MAD or PET-OMat) where that lies near the starting structure, and from the starting structure too where the guess goes far. A few collinear magnetic orders are tried wherever a moment survives, and the relaxation keeps the starting symmetry unless such an order lowers it. All this is at 0 K, for perfectly ordered crystals, without zero-point energy, spin–orbit coupling, a Hubbard U or long-range dispersion forces."}, "values": {"volume_Å3_per_atom": 26.21, "density_g_per_cm3": 3.35, "formation_energy_eV_per_atom": -0.785, "band_gap_eV": 1.45, "least_direct_gap_eV": 1.69, "magnetic_order": "none"}, "structure": {"cell": {"a": 11.041, "b": 7.8, "c": 11.514, "beta": 107.89}, "sites": [["K", "8f", 0.2212, 0.1663, 0.3176], ["Sn", "8f", 0.0939, 0.3431, 0.942], ["S", "4e", 0, 0.8213, 0.25], ["S", "8f", 0.0179, 0.3682, 0.1202], ["S", "8f", 0.1951, 0.0501, 0.0386]], "relaxed_in": "PBEsol", "starting_structure": "a calculated one from the Materials Project", "before_relaxation": {"space_group": "C2/c", "cell": {"a": 11.124, "b": 7.84, "c": 11.684, "beta": 108.38}, "sites": [["K", "8f", 0.2193, 0.165, 0.3168], ["Sn", "8f", 0.0939, 0.3439, 0.9422], ["S", "4e", 0, 0.8164, 0.25], ["S", "8f", 0.0191, 0.3687, 0.1175], ["S", "8f", 0.1964, 0.0512, 0.0379]]}}, "notes_on_the_results": {"notes": ["Relaxed K₂Sn₂S₅: space group C2/c, 18 atoms in the primitive cell, 26.21 Å³ per atom, 3.35 g/cm³", "Neighbours: K has 8 S at 3.09 to 3.61 Å [1 more S at 3.99 Å]. Sn has 5 S at 2.42 to 2.64 Å [SnS₅ trigonal bipyramid]. S1 has 2 Sn at 2.49 Å (118° apart) and 4 K (2 at 3.56 and 2 at 3.61 Å). S2 has 2 Sn at 2.45 and 2.56 Å (95° apart) and 3 K (1 at 3.09, 1 at 3.33 and 1 at 3.60 Å). S3 has 2 Sn at 2.42 and 2.64 Å (91° apart) and 3 K (1 at 3.14, 1 at 3.26 and 1 at 3.41 Å). The shortest Sn–Sn distance is 3.60 Å and K–Sn 3.84 Å.", "Formation energy: −0.785 eV per atom, from bcc K (space group Im-3m), white Sn (space group I4_1/amd; PBEsol puts this form 26 meV per atom lower than grey Sn) and orthorhombic S₈ (space group Fddd).", "Magnetism: no moments survive from a start with parallel spins.", "Band gap (PBEsol): 1.45 eV, indirect, from the zone-boundary point k = (1, 0, 0) to Γ. The least direct gap is 1.69 eV, at Γ. Here k is in the reciprocal axes of the conventional cell."]}, "run_times": {"this_calculation": ["PBEsol single point, 2 runs (18 atoms): 10 s (24 k-points, spin-polarised) and 13 s (96 k-points) on 4 vCPUs (AMD EPYC).", "PBEsol relaxation (18 atoms, 24 k-points, 6 steps): 13 s on 4 vCPUs (AMD EPYC).", "PBEsol single point with band energies (18 atoms, 24 k-points, bands at 51 k-points): 8 s on 16 vCPUs (AMD EPYC).", "PBEsol single point with band energies (18 atoms, 24 k-points, bands at 10 k-points): 8 s on 4 vCPUs (AMD EPYC).", "Together these used 5.1 vCPU-minutes."]}}